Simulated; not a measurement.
{"formula": "C13H13NO4", "space_group": "C2", "property": "orbital make-up of the electronic states", "method": {"name": "r²SCAN+rVV10, with Löwdin's projections of the states", "program": "our DFT code", "known_error": "In our tests on 61 crystals, our DFT code and VASP agreed within 0.05 eV on a centre and 1 point on a share nine times in ten, but another choice of orbitals often changes a share by 10 to 60% of itself, and typically moves a centre by 0.1 eV, or by 0.3 for an early metal's d and 0.7 for a metal's p."}, "notes": ["Our DFT code projects the states on free atoms' orbitals, made orthogonal by Löwdin's method, and our own script averages over energy, so counts and shares are approximate.", "A shell's centre is the mean energy of the middle 80% of its filled states, over all its element's atoms, and its marks are the means around their 10% and 90% points. Its count includes its share of the bonds, so a formally empty shell has one too.", "What a shell has below the lowest energy that is counted, as in the 2s bands of N, O and F, is left out, so its count can be short.", "Energies are from the valence-band top, and states are counted down to −12 eV. A shell may have gaps between its marks, so its centre is a mean and needn't be a level. Weight in a distant band can pull a mark far out, and the centre too.", "The shares of the highest filled and the lowest empty state are means over any states that are degenerate with them. Those within 0.3 eV can differ, since a flatter band nearby can outweigh that state.", "The rest of the states lies in shells that aren't named, such as most elements' outer s, or in no orbital, as between the atoms.", "The remaining notes are on the crystal's structure and ground state.", "In a crystal of molecules, the gap in r²SCAN+rVV10 was typically 35 to 45% narrower than by G₀W₀ in our tests."], "values": {"filled_shells": {"C 2p": {"electrons_per_atom": 2.8, "centre_eV": -4.36, "lower_mark_eV": -9.0, "upper_mark_eV": -0.7}, "H 1s": {"electrons_per_atom": 0.7, "centre_eV": -5.25, "lower_mark_eV": -9.8, "upper_mark_eV": -2.4}, "O 2p": {"electrons_per_atom": 4.5, "centre_eV": -3.5, "lower_mark_eV": -8.4, "upper_mark_eV": -0.9}, "N 2p": {"electrons_per_atom": 1.9, "centre_eV": -7.72, "lower_mark_eV": -8.9, "upper_mark_eV": -6.0}}, "shares_within_0.3_eV_of_the_valence_band_top_percent": {"C 2p": 97, "O 2p": 2, "H 1s": 1, "the rest": 1}, "shares_within_0.3_eV_of_the_conduction_band_bottom_percent": {"O 2p": 52, "N 2p": 38, "C 2p": 4, "H 1s": 2, "the rest": 3}, "shares_of_the_highest_filled_state_percent": {"C 2p": 97, "O 2p": 2, "H 1s": 1, "the rest": 1}, "shares_of_the_lowest_empty_state_percent": {"O 2p": 52, "N 2p": 38, "C 2p": 5, "H 1s": 2, "the rest": 3}}, "structure": {"cell": {"a": 14.496, "b": 6.362, "c": 13.001, "beta": 99.46}, "sites": [["C", "4c", 0.0848, 0.0123, 0.1945], ["C", "4c", 0.1146, 0.547, 0.8956], ["C", "4c", 0.1104, 0.8233, 0.2329], ["C", "4c", 0.1221, 0.4006, 0.9761], ["C", "4c", 0.1453, 0.2766, 0.5966], ["C", "4c", 0.1471, 0.5, 0.8034], ["C", "4c", 0.1433, 0.1699, 0.2558], ["C", "4c", 0.1519, 0.7638, 0.4233], ["C", "4c", 0.1632, 0.2065, 0.9642], ["C", "4c", 0.1879, 0.3044, 0.7907], ["C", "4c", 0.1859, 0.8456, 0.3259], ["C", "4c", 0.1954, 0.1589, 0.8719], ["C", "4c", 0.2214, 0.2411, 0.6909], ["H", "4c", 0.0306, 0.0545, 0.1304], ["H", "4c", 0.084, 0.7003, 0.9048], ["H", "4c", 0.083, 0.6705, 0.2077], ["H", "4c", 0.0834, 0.8293, 0.4281], ["H", "4c", 0.0973, 0.4376, 0.0483], ["H", "4c", 0.1216, 0.4385, 0.5869], ["H", "4c", 0.1403, 0.6164, 0.7416], ["H", "4c", 0.1454, 0.593, 0.4173], ["H", "4c", 0.1648, 0.2169, 0.5246], ["H", "4c", 0.1712, 0.0918, 0.0268], ["H", "4c", 0.1999, 0.8046, 0.4942], ["H", "4c", 0.2272, 0.0071, 0.8625], ["H", "4c", 0.2369, 0.0732, 0.6953], ["O", "4c", 0.0128, 0.2401, 0.3899], ["O", "4c", 0.073, 0.96, 0.625], ["O", "4c", 0.1464, 0.3582, 0.2441], ["O", "4c", 0.2005, 0.0712, 0.3347], ["N", "4c", 0.0617, 0.1491, 0.6117]], "relaxed_in": "r²SCAN+rVV10", "starting_structure": "a measured one from the Crystallography Open Database"}, "ground_state": {"method": "r²SCAN+rVV10", "program": "our DFT code", "energy_above_hull_meV_per_atom": 303, "magnetic_order": "none"}, "notes_on_the_results": {"notes": ["The remaining notes are on the crystal's structure and ground state.", "Its volume ends 7% smaller than in the measured structure from which it began. The calculation leaves out thermal and zero-point expansion."]}, "run_times": {"this_property": ["Our DFT code, r²SCAN+rVV10 single point with density of states (62 atoms, 75 k-points, 500-point k-mesh for the density of states): 5.1 min on 16 vCPUs (Intel Xeon)."]}}